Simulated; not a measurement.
{"formula": "LuBr3", "space_group": "R-3", "property": "refractive index and optical absorption", "method": {"name": "r²SCAN+rVV10 by independent particles, moved to HSE06's gap, without excitons, local fields, phonons or spin–orbit coupling", "program": "dft", "known_error": "In our tests on 54 crystals with direct gaps over 1.2 eV, it missed the refractive index measured below the gap by 3% on average, while Abbe numbers were about a quarter too high, and absorption near the edge was often only half the measured."}, "notes": ["Local fields would lower the index and the absorption most for light polarised perpendicular to its layers. In our tests on four layered semiconductors, that index less the one within the layers was 0.2 to 0.6 too high, so a large birefringence may be half the real one, and a small one many times too small or of the wrong sign.", "The onsets rest on HSE06's gap, which is too narrow in such halides, and leave out excitons, which lower a real edge and so take back part of that error. In our tests on five, that gap lay from 1.5 eV under the measured edge of absorption to 0.3 above it.", "Coordinates of k are in the reciprocal axes of the conventional cell.", "The remaining notes are on the crystal's structure and ground state.", "The gap of a halide in r²SCAN+rVV10 is typically 25 to 35% too narrow, by our tests."], "caution": "Some of these results are doubtful; see the notes after them.", "structure": {"cell": {"a": 6.89, "c": 18.944}, "sites": [["Lu", "6c", 0, 0, 0.1664], ["Br", "18f", 0.0008, 0.3493, 0.4172]], "relaxed_in": "r²SCAN+rVV10", "starting_structure": "a calculated one from the Alexandria database"}, "values": {"refractive_index_at_long_wavelengths": 1.89, "electronic_permittivity": 3.58, "refractive_index_at_589_nm": 1.94, "refractive_index_at_589_nm_by_polarisation": {"across c": 1.95, "along c": 1.92}, "birefringence_at_long_wavelengths": 0.027, "birefringence_at_589_nm": 0.03, "abbe_number": 30, "onset_of_direct_absorption_at_1_per_μm_eV": 5.5, "onset_above_band_gap_eV": 0.3, "onset_of_direct_absorption_at_10_per_μm_eV": 5.7, "direct_absorption_at_589_nm_per_μm": 0, "efficiency_of_an_ideal_solar_cell_0.5_μm_thick_by_direct_absorption_percent": 0.0}, "ground_state": {"method": "r²SCAN+rVV10", "program": "dft", "energy_above_hull_meV_per_atom": 0, "magnetic_order": "none"}, "notes_on_the_results": {"notes": ["Every transition is moved up by 0.78 eV, which makes the least direct gap 5.47 eV, as in HSE06. The band gap in HSE06 is 5.21 eV, and without phonons nothing is absorbed between the two.", "The transition across r²SCAN+rVV10's least direct gap, at the zone-boundary point k = (0, 0.5, 1), is forbidden or nearly so: its Kane energy 2|p|²/m is under 0.01 eV. The first transition at that point whose mean Kane energy is 1 eV or more lies 0.40 eV higher.", "The polarisations' onsets lie close together: their spread, from where one reaches 1 per μm to where all do, is 0.06 eV.", "Up to 12 eV, the mean ε₂, smoothed by 0.1 eV, has peaks of 6.3 at 6.1 eV, 4.0 at 7.1 eV, 5.8 at 8.9 eV and 5.1 at 10.2 eV.", "Spin–orbit coupling, which is left out, narrows the least direct gap by 0.08 eV, and may move the onsets by as much."]}, "run_times": {"this_property": ["HSE06 single point with band energies (8 atoms, 25 k-points, bands at 3 k-points): 9 s on 16 vCPUs (AMD EPYC).", "r²SCAN+rVV10 single point with independent-particle optics (8 atoms, 4×4×4 k-mesh, 102 bands, k·p interpolation between the k-points): 26 s on 4 vCPUs (AMD EPYC).", "r²SCAN+rVV10 single point with independent-particle optics (8 atoms, 4×4×4 k-mesh, 1 k-point for the optics, 35 empty bands): 18 s on 4 vCPUs (AMD EPYC).", "Together these used 5.3 vCPU-minutes."]}}